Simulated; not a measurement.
{"formula": "AgScSeS", "space_group": "Cm", "property": "band gap", "method": {"name": "HSE06, without phonons or spin–orbit coupling, but for the values that name the coupling", "program": "dft", "known_error": "In our tests on 80 compounds of Cu or Ag, HSE06 missed the measured gap by 0.35 eV on average, and was usually too narrow."}, "notes": ["HSE06's band edges were sought on its k-mesh, at points where the ground state's bands lie at or near their edges, and where its own levels pointed to a narrower gap. So a place that symmetry doesn't fix is usually taken from those bands, and is only rough.", "Coordinates of k are in the reciprocal axes of the conventional cell."], "values": {"band_gap_eV": 1.63, "gap_type": "indirect", "valence_top_at": "zone-boundary point k = (0, 0, 0.5)", "conduction_bottom_at": "zone-boundary point k = (1, 0, −0.5)", "least_direct_gap_eV": 2.48, "least_direct_gap_at": "near k = (0.4, 0.39, −0.31)", "band_gap_with_spin_orbit_eV": 1.61}, "structure": {"cell": {"a": 6.68, "b": 3.797, "c": 6.596, "beta": 95.66}, "sites": [["Ag", "2a", 0, 0, 0], ["Sc", "2a", 0.0707, 0, 0.5129], ["Se", "2a", 0.7131, 0, 0.2711], ["S", "2a", 0.4201, 0, 0.7208]], "relaxed_in": "r²SCAN", "starting_structure": "a calculated one from the Alexandria database"}, "ground_state": {"method": "r²SCAN", "program": "dft", "energy_above_hull_meV_per_atom": 29, "band_gap_eV": 1.06, "magnetic_order": "none"}, "notes_on_the_results": {"notes": ["The gap with spin–orbit coupling is HSE06's, less the 0.02 eV that the coupling takes from the gap in r²SCAN on this structure."]}, "run_times": {"this_property": ["HSE06 single point with band energies (4 atoms, 192 k-points, bands at 6 k-points): 22 s on 16 vCPUs (AMD EPYC).", "r²SCAN+SOC single point with band energies (4 atoms, 108 k-points, with a search for the band edges over many further k-points): 11 s on 16 vCPUs (AMD EPYC).", "Together these used 8.8 vCPU-minutes.", "Of these, the runs added for a study of the band edges with spin–orbit coupling (methods run: r²SCAN+SOC) used 2.9 vCPU-minutes.", "A calculation may also rest on runs that weren't added for it."]}}